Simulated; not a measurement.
{"formula": "Sr2Pd5Ge3", "space_group": "Ibam", "property": "relaxed structure and formation energy", "method": {"name": "r²SCAN", "program": "dft", "known_error": "On alloys and other crystals with few anions or none in our tests, it missed measured formation enthalpies by 0.05 eV per atom and volumes by 1.5% on average. Its competing phases and elements may have used any of our builds. Put on one zero, their energies agreed within 0.13 meV per atom in nine of ten, but about one magnetic run in fifty ended in another state."}, "notes": ["A learned potential took the relaxation's first steps, and DFT finished it. No distortion of lower symmetry was looked for, except any that an order of spins or orbitals brings, so the crystal may be unstable against one.", "The hull is built from a list of measured and predicted phases of these elements, in the same method. Most of those were relaxed by a learned potential and then loosely by DFT, which in a few left the potential's cell as it was.", "In our tests the cohesive energies of 22 transition metals missed by 0.4 eV per atom on average, and a compound carries its elements' errors in proportion.", "The states at the Fermi level are averaged over about 0.1 eV.", "A label such as Pd1 counts that element's sites, in the structure's order.", "The formation energy is relative to fcc Sr (ferromagnetic in r²SCAN, unlike the real metal; the moments lower that metal by about 8 meV per Sr atom), fcc Pd (ferromagnetic in r²SCAN, unlike the real metal; the moments lower that metal by about 10 meV per Pd atom) and diamond Ge.", "Our list of phases has no other structure of this formula, so none was compared."], "values": {"formation_energy_eV_per_atom": -0.688, "energy_above_hull_meV_per_atom": 25, "cohesive_energy_eV_per_atom": 4.26, "band_gap_eV": 0.0, "states_at_fermi_level_per_eV_per_atom": 0.46, "unenhanced_sommerfeld_coefficient_mJ_per_K2_per_mol_of_atoms": 1.09, "density_g_per_cm3": 7.7, "volume_Å3_per_atom": 19.96, "magnetic_order": "none", "dimensions_of_bonding": 3, "is_polar": false, "nearest_neighbours_Å": {"Pd–Ge": 2.45, "Sr–Pd": 3.21}, "neighbours": {"Sr": "11 Pd at 3.21 to 3.67 Å and 7 Ge at 3.34 to 3.65 Å", "Pd1": "4 Ge at 2.54 Å, 4 Pd (2 at 2.94 and 2 at 3.24 Å) and 4 Sr at 3.37 Å", "Pd2": "2 Ge at 2.45 Å (110° apart), 5 Pd (2 at 2.80, 1 at 2.94 and 2 at 3.24 Å) and 4 Sr (2 at 3.21 and 2 at 3.38 Å) [1 more Ge at 3.35 Å]", "Pd3": "3 Ge (1 at 2.47 and 2 at 2.48 Å), 2 Pd at 2.80 Å and 5 Sr at 3.30 to 3.67 Å", "Ge1": "4 Pd at 2.48 Å, 2 Ge at 3.24 Å and 4 Sr at 3.36 Å [2 more Pd at 3.35 Å]", "Ge2": "5 Pd (2 at 2.45, 1 at 2.47 and 2 at 2.54 Å) and 4 Sr (1 at 3.34, 1 at 3.43 and 2 at 3.48 Å) [1 more Sr at 3.65 Å]"}, "lowest_mixture_of_other_formulas": [{"formula": "SrPd3Ge", "space_group": "I4_1md", "share_of_atoms": 0.5, "formation_energy_eV_per_atom": -0.696, "structure_is_by_analogy": true}, {"formula": "SrPd2Ge2", "space_group": "I4/mmm", "share_of_atoms": 0.5, "formation_energy_eV_per_atom": -0.731, "structure_is_from": "the Materials Project"}], "energy_above_that_mixture_meV_per_atom": 25}, "structure": {"cell": {"a": 9.78, "b": 12.586, "c": 6.485}, "sites": [["Sr", "8j", 0.2491, 0.3691, 0], ["Pd", "4a", 0, 0, 0.25], ["Pd", "8g", 0, 0.234, 0.25], ["Pd", "8j", 0.1256, 0.613, 0], ["Ge", "4b", 0.5, 0, 0.25], ["Ge", "8j", 0.1221, 0.1226, 0]], "relaxed_in": "r²SCAN", "before_relaxation": {"source": "a calculated one from the Alexandria database", "space_group": "Ibam", "cell": {"a": 9.774, "b": 12.665, "c": 6.619}, "sites": [["Sr", "8j", 0.2494, 0.3681, 0], ["Pd", "4a", 0, 0, 0.25], ["Pd", "8g", 0, 0.2348, 0.25], ["Pd", "8j", 0.1251, 0.6122, 0], ["Ge", "4b", 0.5, 0, 0.25], ["Ge", "8j", 0.1204, 0.1217, 0]]}}, "notes_on_the_results": {"notes": ["The relaxed crystal is itself among the listed phases, one from Alexandria.", "No lower state came from starting with parallel spins."]}, "run_times": {"relaxation_and_ground_state": ["The learned potential PET-MAD, first guess at the structure, which DFT may not use (20 atoms): 17 s on 4 vCPUs (AMD EPYC).", "r²SCAN single point, 2 runs (20 atoms): 32 s (24 k-points, spin-polarised) and 46 s (96 k-points, light settings) on 4 vCPUs (Intel Xeon).", "r²SCAN single point, 3 runs (20 atoms): from 16 s (96 k-points, spin-polarised, light settings) to 26 s (256 k-points) on 16 vCPUs (Intel Xeon), summing to 63 s.", "r²SCAN relaxation (20 atoms, 96 k-points, 7 steps): 33 s on 16 vCPUs (Intel Xeon).", "r²SCAN single point with band energies (20 atoms, 144 k-points, bands at 127 k-points): 25 s on 16 vCPUs (AMD EPYC).", "Together these used 39 vCPU-minutes."]}}